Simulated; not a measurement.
{"formula": "C12H14BrNO2", "space_group": "P2_1", "property": "relaxed structure and formation energy", "method": {"name": "r²SCAN+rVV10", "program": "dft", "known_error": "On molecular and organic crystals with hydrogen in our tests, none with a Hubbard U, it put 14 formation energies 0.1 eV per atom below their measured enthalpies, and made volumes 5% too small, on average. Its competing phases and elements may have used any of our builds. Put on one zero, their energies agreed within 0.13 meV per atom in nine of ten, but about one magnetic run in fifty ended in another state."}, "notes": ["The hull is built from a list of measured and predicted phases of these elements, in the same method. Most of those were relaxed by a learned potential and then loosely by DFT, which in a few left the potential's cell as it was.", "The formation energy leaves out zero-point energy, which matters with so much hydrogen.", "The cohesive energy is relative to free atoms, and not to free molecules.", "An organic compound can lie far above the hull and still keep, since its bonds change only over high barriers.", "The groups are judged by their atoms' distances, and leave out bonds to metals.", "A label such as C1 counts that element's sites, in the structure's order.", "The formation energy is relative to graphite, H₂ molecules, O₂ molecules, N₂ molecules and solid Br₂.", "Our list of phases has no other structure of this formula, so none was compared.", "In a crystal of molecules, the gap in r²SCAN+rVV10 was typically 35 to 45% narrower than by G₀W₀ in our tests."], "structure": {"cell": {"a": 7.764, "b": 5.576, "c": 13.234, "beta": 101.19}, "sites": [["C", "2a", 0.0125, 0, 0.3904], ["C", "2a", 0.034, 0.9825, 0.2787], ["C", "2a", 0.1623, 0.1718, 0.255], ["C", "2a", 0.1906, 0.968, 0.4635], ["C", "2a", 0.2523, 0.9265, 0.887], ["C", "2a", 0.2749, 0.7145, 0.9431], ["C", "2a", 0.3248, 0.1404, 0.4382], ["C", "2a", 0.3363, 0.956, 0.8045], ["C", "2a", 0.3432, 0.1416, 0.3265], ["C", "2a", 0.3803, 0.5331, 0.9175], ["C", "2a", 0.4445, 0.7753, 0.7772], ["C", "2a", 0.4648, 0.563, 0.835], ["H", "2a", 0.0426, 0.6756, 0.5968], ["H", "2a", 0.0804, 0.3663, 0.592], ["H", "2a", 0.0927, 0.5049, 0.7731], ["H", "2a", 0.0833, 0.8035, 0.2645], ["H", "2a", 0.1121, 0.3515, 0.2661], ["H", "2a", 0.1831, 0.9911, 0.5445], ["H", "2a", 0.171, 0.0688, 0.908], ["H", "2a", 0.1788, 0.1599, 0.175], ["H", "2a", 0.2398, 0.7863, 0.4545], ["H", "2a", 0.3201, 0.1221, 0.7613], ["H", "2a", 0.3906, 0.9607, 0.3144], ["H", "2a", 0.4, 0.3697, 0.9624], ["H", "2a", 0.4525, 0.9185, 0.1819], ["H", "2a", 0.4949, 0.6013, 0.385], ["O", "2a", 0.4124, 0.2694, 0.5031], ["O", "2a", 0.4251, 0.5478, 0.3191], ["N", "2a", 0.4787, 0.3064, 0.3092], ["Br", "2a", 0.1671, 0.6708, 0.0589]], "relaxed_in": "r²SCAN+rVV10", "before_relaxation": {"source": "a measured one from the Crystallography Open Database", "space_group": "P2_1", "cell": {"a": 7.77, "b": 5.633, "c": 13.56, "beta": 100.34}, "sites": [["C", "2a", 0.013, 0, 0.3857], ["C", "2a", 0.0398, 0.9833, 0.2775], ["C", "2a", 0.1717, 0.1671, 0.2561], ["C", "2a", 0.1874, 0.9654, 0.4582], ["C", "2a", 0.2504, 0.9166, 0.8866], ["C", "2a", 0.275, 0.7102, 0.9413], ["C", "2a", 0.3261, 0.132, 0.4355], ["C", "2a", 0.3319, 0.9413, 0.8041], ["C", "2a", 0.3494, 0.1295, 0.3265], ["C", "2a", 0.3789, 0.5272, 0.9159], ["C", "2a", 0.4384, 0.76, 0.777], ["C", "2a", 0.4593, 0.552, 0.8331], ["H", "2a", 0.0365, 0.6573, 0.6027], ["H", "2a", 0.0713, 0.3769, 0.6016], ["H", "2a", 0.0732, 0.5091, 0.7681], ["H", "2a", 0.0822, 0.8224, 0.2646], ["H", "2a", 0.1273, 0.3284, 0.2661], ["H", "2a", 0.1691, 0.9925, 0.5278], ["H", "2a", 0.1791, 0.0401, 0.905], ["H", "2a", 0.1873, 0.1534, 0.1854], ["H", "2a", 0.2275, 0.7996, 0.4535], ["H", "2a", 0.3154, 0.0828, 0.7654], ["H", "2a", 0.3887, 0.9656, 0.3129], ["H", "2a", 0.3947, 0.3863, 0.955], ["H", "2a", 0.4711, 0.9265, 0.1853], ["H", "2a", 0.4801, 0.5831, 0.3778], ["O", "2a", 0.4126, 0.2528, 0.4989], ["O", "2a", 0.4355, 0.5312, 0.3208], ["N", "2a", 0.4899, 0.2891, 0.3111], ["Br", "2a", 0.1708, 0.6699, 0.0572]]}}, "values": {"formation_energy_eV_per_atom": -0.129, "energy_above_hull_meV_per_atom": 269, "cohesive_energy_eV_per_atom": 4.7, "band_gap_eV": 2.95, "gap_is_direct": true, "least_direct_gap_eV": 2.95, "density_g_per_cm3": 1.68, "volume_Å3_per_atom": 9.37, "magnetic_order": "none", "covalent_groups_of_non_metals_per_formula_unit": {"C12H14BrNO2": 1}, "dimensions_of_bonding": 0, "is_polar": true, "nearest_neighbours_Å": {"H–O": 0.98, "C–H": 1.08, "C–O": 1.22, "C–C": 1.38, "C–N": 1.4, "C–Br": 1.9}, "neighbours": {"C1, C2, C3 and C4": "2 H at 1.09 to 1.10 Å (106 to 108° apart) and 2 C at 1.50 to 1.54 Å (C–C–C 110 to 111°)", "C5, C8, C10 and C12": "1 H at 1.08 Å and 2 C at 1.38 to 1.40 Å (C–C–C 119 to 121°)", "C6": "2 C at 1.38 and 1.39 Å (121° apart) and 1 Br at 1.90 Å", "C7": "1 O at 1.22 Å and 2 C at 1.50 and 1.51 Å", "C9": "1 H at 1.10 Å, 1 N at 1.45 Å and 2 C at 1.51 and 1.54 Å", "C11": "1 N at 1.40 Å and 2 C at 1.40 Å", "H1, H2, H3, H4, H5, H6, H7, H8, H9, H10, H11, H12 and H13": "1 C at 1.08 to 1.10 Å", "H14": "1 O at 0.98 Å, facing 1 O at 1.78 Å (O–H···O 165°)", "O1": "1 C at 1.22 Å", "O2": "1 H at 0.98 Å and 1 N at 1.42 Å", "N": "2 C at 1.40 and 1.45 Å and 1 O at 1.42 Å", "Br": "1 C at 1.90 Å"}, "lowest_mixture_of_other_formulas": [{"formula": "C", "share_of_atoms": 0.35}, {"formula": "CH4", "space_group": "I-43m", "share_of_atoms": 0.25, "formation_energy_eV_per_atom": -0.258, "structure_is_from": "the Materials Project"}, {"formula": "H2O", "space_group": "R-3", "share_of_atoms": 0.2, "formation_energy_eV_per_atom": -1.067, "structure_is_from": "the Materials Project"}, {"formula": "NH4Br", "space_group": "P-43m", "share_of_atoms": 0.2, "formation_energy_eV_per_atom": -0.6, "structure_is_from": "the Materials Project"}], "energy_above_that_mixture_meV_per_atom": 269}, "measured": ["Measured at 100 K: a = 7.770 Å, b = 5.633 Å, c = 13.560 Å and β = 100.34° (Journal of the American Chemical Society, 2005; COD 4100075). The relaxed volume is 3.7% smaller. In the measured cell, the relaxed fractional coordinates put every atom but H within 0.10 Å of its measured place, and every H within 0.24 Å. A measured place of H is often rough, above all where it was found with X-rays, which hardly see H and put it too near the atom that it is bonded to."], "notes_on_the_results": {"notes": ["DFT reaches this structure both by itself and after a learned potential has taken the relaxation's first steps. No distortion of lower symmetry was looked for, except any that an order of spins or orbitals brings, so the crystal may be unstable against one.", "The strongest bonds, judged by their lengths, form separate C₁₂H₁₄O₂NBr groups, and the shortest contact between those is H–O at 1.78 Å. Between atoms other than H it is O–O at 2.74 Å.", "No moments survive from a start with parallel spins.", "The band gap is direct, at Γ."]}, "run_times": {"relaxation_and_ground_state": ["The learned potential PET-MAD, first guess at the structure, which DFT may not use (60 atoms): 37 s on 4 vCPUs (AMD EPYC).", "r²SCAN+rVV10 single point, 2 runs (60 atoms, 18 k-points, spin-polarised): 10 to 19 s each on 16 vCPUs.", "r²SCAN+rVV10 relaxation, 4 runs (60 atoms): from 14 s (12 k-points, 9 steps) to 73 s (18 k-points, 15 steps) on 16 vCPUs, summing to 2.0 min.", "r²SCAN+rVV10 single point with band energies, 2 runs (60 atoms, 18 k-points): 14 s (bands at 5 k-points) and 19 s (bands at 71 k-points) on 16 vCPUs.", "Together these used 52 vCPU-minutes."]}}